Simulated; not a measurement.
{"formula": "Cs2AgNpO6", "space_group": "I4/mmm", "property": "effective masses", "method": {"name": "r²SCAN without spin–orbit coupling or phonons, as the bare bands' conductivity masses, averaged over each edge's carriers at 300 K", "program": "The DFT code and BoltzTraP2 26.3.1", "known_error": "We have no test on f bands, whose masses depend strongly on the functional."}, "notes": ["A carrier's mass is the harmonic mean over directions.", "The distance to the next band is the least at one k-point, among the states within 0.1 eV of the edge.", "Values are capped at 50 mₑ. A heavier mass is only rough, and the interpolation's noise can make it far too light.", "In reality an actinide's 5f bands are much changed by spin–orbit coupling and by correlation, which are left out, so the figures for any edge that is made of them are only a rough guide.", "Coordinates of k are in the reciprocal axes of the conventional cell.", "The remaining notes are on the crystal's structure and ground state.", "Where empty 5f levels set the gap, that in r²SCAN can be far narrower than a hybrid functional's, and we haven't tested it against measurement."], "caution": "Some of these results are doubtful; see the notes after them.", "values": {"electron_mass_mₑ": 1.4, "electron_masses_by_direction_mₑ": {"in the ab plane": 0.9, "along c": "over 50"}, "electron_density_of_states_mass_mₑ": 3.5, "effective_density_of_conduction_states_at_300_K_per_cm3": 1.6e+20, "conduction_bottom_at": "zone-boundary point k = (0, 0, 1)", "distance_to_the_next_conduction_band_eV": 0.2, "hole_mass_mₑ": 2.5, "hole_masses_by_direction_mₑ": {"in the ab plane": 1.7, "along c": 26}, "hole_density_of_states_mass_mₑ": 7.7, "effective_density_of_valence_states_at_300_K_per_cm3": 5.4e+20, "valence_top_at": "Γ", "distance_to_the_next_valence_band_eV": 0.14}, "structure": {"cell": {"a": 5.786, "c": 10.704}, "sites": [["Cs", "4d", 0, 0.5, 0.25], ["Ag", "2a", 0, 0, 0], ["Np", "2b", 0, 0, 0.5], ["O", "4e", 0, 0, 0.3268], ["O", "8h", 0.2451, 0.2451, 0]], "relaxed_in": "r²SCAN", "starting_structure": "a calculated one from the Alexandria database"}, "ground_state": {"method": "r²SCAN", "program": "dft", "energy_above_hull_meV_per_atom": 67, "magnetic_order": "none"}, "notes_on_the_results": {"notes": ["The conduction band comes within 0.02 eV of its bottom at Γ too.", "Electrons, whose edge lies at the zone-boundary point k = (0, 0, 1): 0.90 mₑ in the ab plane and 4800 along c, with a harmonic mean of 1.35. Their band comes within 0.02 eV of that edge at Γ, where the gap counts as direct. Their density-of-states mass, with all bands and valleys, is 3.48 mₑ. At the edge's own wavevector, the next band lies 0.33 eV higher. Among the states within 0.1 eV of the edge, that vertical distance falls to about 0.20 eV.", "The gap of these bands, 0.85 eV, is well under HSE06's with spin–orbit coupling, 1.77, so their edges may be other states than the real ones, or have other shapes."]}, "run_times": {"this_property": ["r²SCAN single point with band energies, 2 runs (10 atoms, 147 k-points): 10 s (bands at 2 k-points) and 20 s (bands at 38 k-points) on 4 vCPUs (Intel Xeon).", "r²SCAN single point with band energies, 5 runs (10 atoms, 147 k-points): from 10 s (bands at 196 k-points) to 28 s (bands at 320 k-points) on 16 vCPUs (Intel Xeon), summing to 86 s.", "BoltzTraP2, band interpolation and Boltzmann transport (10 atoms, 7 bands, 698 irreducible k-points): 19 s on 4 vCPUs (AMD EPYC).", "Together these used 26 vCPU-minutes."]}}